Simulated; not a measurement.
{"formula": "ZnSn2F6", "space_group": "P2_1/c", "property": "lattice thermal conductivity", "of": {"temperature_K": 600}, "method": {"name": "the phonons' Boltzmann equation with three-phonon, four-phonon and isotope scattering, and wave-like tunnelling between branches, on forces from r²SCAN", "program": "The DFT code, phono3py 4.13 and FourPhonon 1.3, with our own scripts for the force constants", "known_error": "In our tests near 300 K, some in PBEsol, crystals that were too anharmonic for this method or had imaginary modes came out at 0.3 to 4 times the measured value."}, "notes": ["The crystal is taken as perfectly ordered, and any mixing of its elements on one kind of site, as in a solid solution, would usually lower the conductivity, and greatly if their masses differ widely.", "An element's sites are numbered in the order in which the structure lists them.", "Wavevectors q are in the reciprocal axes of the conventional cell.", "The values leave out spin–orbit coupling.", "The remaining notes are on the crystal's structure and ground state.", "The gap of a halide in r²SCAN is typically 25 to 35% too narrow, by our tests."], "caution": "Some of these results are doubtful; see the notes after them.", "structure": {"cell": {"a": 5.561, "b": 7.785, "c": 9.165, "beta": 124.12}, "sites": [["Zn", "2a", 0, 0, 0], ["Sn", "4e", 0.2749, 0.1281, 0.7435], ["F", "4e", 0.1853, 0.11, 0.2384], ["F", "4e", 0.2889, 0.6965, 0.6062], ["F", "4e", 0.2969, 0.1322, 0.9807]], "relaxed_in": "r²SCAN", "starting_structure": "a calculated one from the Alexandria database"}, "values": {"conductivity_W_per_m_K": null}, "ground_state": {"method": "r²SCAN", "program": "dft", "energy_above_hull_meV_per_atom": 22, "magnetic_order": "none"}, "notes_on_the_results": {"notes": ["The conductivity isn't settled, since in displacements as large as thermal motion's at 600 K the cubic forces are 33.3% of the harmonic ones, and we trust force constants of the lattice at rest only up to 30%. The fitted force constants give no imaginary phonon.", "Its phonons' widths are on average 15.8% of their frequencies, counting none as over 100%, where we trust this perturbation theory only up to 8%. Without four-phonon scattering, whose calculated rates are unsure once they are so high, the mean width would be 10.3%. The solution itself came to 0.66 W/(m K), as a mean over directions. That and the figures below may be far off, and count as no values. In our tests, crystals that were too anharmonic mostly came out at 0.4 to 0.9 times their measured conductivities, but CuI at 4 times. The force constants were fitted to the forces in 78 randomly displaced supercells, with Born charges found by perturbation theory with r²SCAN.", "By direction, the solution came to 0.85 W/(m K) along a, 0.57 along b and 0.59 along c, and its principal values are 0.55, 0.57 and 0.87. The lowest lies 15° from the normal to a and b.", "The heat capacity is 2.20 MJ/(m³ K). In displacements as large as classical thermal motion's, the cubic forces are 33% of the harmonic ones. The strongest bonds set that figure, which says little of a loosely held atom. Over all the modes, most of which carry little heat, the phonons' widths are on average 15.8% of their frequencies, and would be 10.3% without four-phonon scattering. Four-phonon collisions make 33% of the scattering of those that carry the heat.", "Half of the heat is carried by phonons below 27 cm⁻¹, and nine tenths below 170, in a spectrum that reaches 484 and whose widest gap runs from 218 to 245. Half is carried by free paths of over 2.8 nm, in modes that hold 1.2% of the heat capacity. Half is carried by phonons that are faster than 1.3 km/s, and half by those that live longer than 1.9 ps. These medians follow whichever modes still carry the heat, so more scattering can raise them.", "By frequency, in steps of 50 cm⁻¹ from zero, the shares of the heat are 75, 8, 6, 5, 1, 2 and 2%, with 4% above 350. By branch, counted from the lowest at each wavevector, the first 6 carry 19, 22, 23, 6, 4 and 3%, and the other 48 together 24%.", "These are the 8 modes with the largest shares of the heat on this mesh of 441 wavevectors, each with its number of equivalent wavevectors, its frequency, speed and lifetime, and their joint share: branch 3 at q = (1/9, 0, −1/7), ×2, 18 cm⁻¹, 2.8 km/s, 8.4 ps, 3.0%; branch 3 at q = (1/9, 1/7, −1/7), ×4, 22 cm⁻¹, 2.6 km/s, 4.4 ps, 2.2%; branch 3 at q = (0, 0, 1/7), ×2, 12 cm⁻¹, 2.2 km/s, 9.9 ps, 2.0%; branch 2 at q = (0, 1/7, 0), ×2, 11 cm⁻¹, 1.7 km/s, 15 ps, 1.9%; branch 2 at q = (1/9, 0, −1/7), ×2, 10 cm⁻¹, 1.5 km/s, 16 ps, 1.6%; branch 3 at q = (1/9, 0, 0), ×2, 22 cm⁻¹, 2.7 km/s, 4.8 ps, 1.6%; branch 3 at q = (0, 1/7, 0), ×2, 12 cm⁻¹, 1.9 km/s, 9.5 ps, 1.5%; branch 2 at q = (0, 0, 1/7), ×2, 10 cm⁻¹, 1.7 km/s, 12 ps, 1.4%. The modes nearest Γ also stand for the longer waves that the mesh misses, so their shares, and those of the lowest frequencies, depend on the mesh. The four-phonon rates are sampled at random, so the lifetime and share of a mode that is scattered mostly that way can be far off.", "It would be 19% higher without four-phonon scattering, the same with one isotope of each element, and the same by relaxation times, which treat every collision as resisting the flow. Tunnelling between modes gives 64% of it, or 0.42 W/(m K), which is left out of the shares of the heat above. Our own correction for the longest sound waves, which phono3py's mesh samples poorly, gives 4% of the conductivity. In grains of 100 nm, whose walls scatter every phonon, it is 0.65 W/(m K), or 98% as much. That includes 0.42 W/(m K) of tunnelling, which was calculated again with the walls' scattering added to the modes' widths. Of the heat in those grains, tunnelling aside, half is carried below 28 cm⁻¹ and nine tenths below 174, and the lowest three branches carry 61%. With tunnelling, the conductivity within such a grain is 0.82 W/(m K) along a, 0.55 along b and 0.58 along c. Tunnelling isn't calculated again for the mean values without four-phonon scattering and with one isotope of each element, but is held at 0.42 W/(m K).", "By the fitted force constants, the lowest optical mode at Γ is 33 cm⁻¹, with 56% of its kinetic energy on Sn, 28% on F (18% on F3) and 16% on Zn; and the lowest mode of the waves that double the cell, at q = (0, 1/2, 1/2), is 19 cm⁻¹, with 55% of its kinetic energy on Sn, 26% on F and 19% on Zn. Under 40 cm⁻¹ the fit can be off by tens of cm⁻¹, and can hide a weak instability. A mode can be low because its atoms are heavy, so these shares needn't show which atom is held most loosely.", "At 600 K its phonons are strongly damped. Heat then also shifts their frequencies, which is left out, and can change the value by a third or more.", "A separate calculation of its harmonic spectrum, by frozen waves, found no imaginary mode at its own wavevectors."]}, "run_times": {"this_property": ["Drawing of randomly displaced supercells: 2 s on 4 vCPUs (AMD EPYC).", "r²SCAN single point, 70 runs: from 8 s (90 atoms, 2 k-points) to 24 s (90 atoms, 2×2×2 k-mesh) on 16 vCPUs, summing to 14 min.", "r²SCAN single point, 12 runs: from 17 s to 21 s (both of those: 54 atoms, 4 k-points) on 4 vCPUs (AMD EPYC), summing to 3.9 min.", "r²SCAN DFPT permittivity and Born charges with their ground state (18 atoms, 36 k-points, further k-points of its own for the field's response): 15 s on 16 vCPUs (AMD EPYC).", "phono3py and FourPhonon, phonon Boltzmann transport with three-phonon scattering and randomly sampled four-phonon processes, after a fit of force constants to given forces (18 atoms, 441 three-phonon q-points): 8.1 min on 16 vCPUs (AMD EPYC).", "Together these used 6.3 vCPU-hours."]}}